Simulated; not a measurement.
{"formula": "Na3GaF6", "space_group": "P2_1/c", "property": "Seebeck coefficient against doping and temperature", "of": {"carriers": "electrons"}, "method": {"name": "Boltzmann equation at a constant relaxation time, on HSE06's bands with spin–orbit coupling, as our own script fitted them to its levels and r²SCAN's", "program": "The DFT code and BoltzTraP2 26.3.1", "known_error": "In our only tests with gaps over 1 eV in r²SCAN, on three oxides and TiCoSb, whose gaps reach 2.2 eV, it fell short of all 14 measured coefficients, typically by a third."}, "notes": ["BoltzTraP2 interpolated the bands from 113 k-points that symmetry leaves distinct, and misses further points near the edges by about 2 meV.", "Each mass is that of one parabolic band with as many electrons and the same conductivity or Seebeck coefficient.", "The values without an axis are for grains of all orientations side by side. In so low a symmetry the axes are the conductivity's principal ones, which are found anew at each doping and temperature.", "While one sign of carrier conducts, the coefficient depends on how the relaxation time changes with energy, and not on its length. The second set of values has scattering in proportion to the density of states, which in doped crystals missed measurements by more, nearly always falling short, and sometimes had the wrong sign.", "The highest power factor is sought among the dopings of 10¹⁷ to 10²¹ per cm³ that give the coefficient the carriers' own sign, and leave the Fermi level within 0.5 eV of the gap.", "Doping only moves the Fermi level in the static crystal's bands, which is crude at 10²¹ per cm³. Phonon drag and polarons are left out, and whether the crystal can be so doped or so heated isn't calculated.", "The remaining notes are on the crystal's structure and ground state.", "The gap of a halide in r²SCAN is typically 25 to 35% too narrow, by our tests."], "caution": "Some of these results are doubtful; see the notes after them.", "values": {"net_doping_per_cm3": [1e+18, 1e+19, 1e+20, 1e+21], "seebeck_coefficient_microvolt_per_K": {"300 K": [-420, -228, -76, null], "600 K": [-510, -313, -135, null], "900 K": [-562, -365, -179, null]}, "seebeck_coefficient_with_scattering_by_density_of_states_microvolt_per_K": {"300 K": [-371, -185, -52, null], "600 K": [-463, -268, -100, null], "900 K": [-515, -318, -138, null]}, "seebeck_coefficient_by_axis_microvolt_per_K": {"best conducting": {"300 K": [-420, -228, -76, null], "600 K": [-509, -313, -135, null], "900 K": [-563, -366, -180, null]}, "second": {"300 K": [-420, -228, -76, null], "600 K": [-510, -313, -135, null], "900 K": [-561, -366, -179, null]}, "third": {"300 K": [-420, -228, -76, null], "600 K": [-510, -314, -136, null], "900 K": [-563, -364, -177, null]}}, "conductivity_over_relaxation_time_1e18_per_ohm_m_s": {"300 K": [0.049, 0.49, 4.9, null], "600 K": [0.049, 0.49, 4.8, null], "900 K": [0.048, 0.48, 4.7, null]}, "conductivity_over_relaxation_time_by_axis_1e18_per_ohm_m_s": {"best conducting": {"300 K": [0.05, 0.5, 4.9, null], "600 K": [0.049, 0.49, 4.8, null], "900 K": [0.048, 0.48, 4.8, null]}, "second": {"300 K": [0.049, 0.49, 4.9, null], "600 K": [0.049, 0.49, 4.8, null], "900 K": [0.048, 0.48, 4.7, null]}, "third": {"300 K": [0.049, 0.49, 4.8, null], "600 K": [0.049, 0.49, 4.8, null], "900 K": [0.048, 0.48, 4.7, null]}}, "fermi_level_above_the_conduction_band_bottom_eV": {"300 K": [-0.06, 0.01, 0.13, null], "600 K": [-0.18, -0.05, 0.12, null], "900 K": [-0.31, -0.13, 0.09, null]}, "conductivity_mass_in_electron_masses": {"300 K": [0.57, 0.57, 0.58, null], "600 K": [0.58, 0.58, 0.59, null], "900 K": [0.59, 0.59, 0.6, null]}, "seebeck_mass_in_electron_masses": {"300 K": [0.56, 0.57, 0.57, null], "600 K": [0.57, 0.57, 0.57, null], "900 K": [0.57, 0.57, 0.57, null]}, "highest_power_factor_over_relaxation_time_1e10_W_per_m_K2_s": {"300 K": 3.2, "600 K": 8.8, "900 K": 16}, "doping_at_that_power_factor_per_cm3": {"300 K": 4e+19, "600 K": 1e+20, "900 K": 2e+20}, "seebeck_coefficient_at_that_power_factor_microvolt_per_K": {"300 K": -130, "600 K": -133, "900 K": -131}, "gap_of_these_bands_eV": 8.59}, "structure": {"cell": {"a": 5.418, "b": 5.68, "c": 9.478, "beta": 124.32}, "sites": [["Na", "2a", 0, 0, 0], ["Na", "4e", 0.2255, 0.0613, 0.7449], ["Ga", "2d", 0.5, 0, 0.5], ["F", "4e", 0.1636, 0.1774, 0.4479], ["F", "4e", 0.2608, 0.7232, 0.4281], ["F", "4e", 0.3928, 0.0547, 0.2745]], "relaxed_in": "r²SCAN", "starting_structure": "a calculated one from the Open Quantum Materials Database"}, "ground_state": {"method": "r²SCAN", "program": "dft", "energy_above_hull_meV_per_atom": 0, "magnetic_order": "none"}, "notes_on_the_results": {"notes": ["The bands are r²SCAN's, corrected by a fit to HSE06's own levels at 38 k-points. Near the edges the fit misses a point that is left out of it by about 3 meV, on average.", "The bands have a gap of 8.59 eV, against a gap of 7.15 eV in r²SCAN with spin–orbit coupling.", "Within 0.3 eV of their bottom, the conduction bands have minima at Γ (one valley).", "A null Seebeck coefficient at one doping is where the Fermi level would lie over 0.5 eV beyond the gap, which wasn't calculated."]}, "run_times": {"this_property": ["r²SCAN+SOC single point with band energies, 4 runs (20 atoms, 36 k-points): from 19 s (bands at 8 k-points) to 44 s (bands at 53 k-points) on 16 vCPUs (Intel Xeon), summing to 2.0 min.", "Gaussian-process model of a hybrid's correction to the bands, 3 runs: 1 s each on 4 vCPUs (AMD EPYC), summing to 3 s.", "HSE06+SOC single point with band energies, 3 runs (20 atoms, 18 k-points, light settings): from 1.7 min (bands at 9 k-points) to 3.2 min (bands at 12 k-points) on 16 vCPUs (Intel Xeon), summing to 8.0 min.", "BoltzTraP2, band interpolation and Boltzmann transport (20 atoms, 26 bands, 113 irreducible k-points): 6 s on 4 vCPUs (AMD EPYC).", "BoltzTraP2, band interpolation and search for valleys (20 atoms, 26 bands, 113 irreducible k-points): 3 s on 4 vCPUs (AMD EPYC).", "Together these used 2.7 vCPU-hours."]}}